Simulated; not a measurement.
{"formula": "K3TcO4", "space_group": "Pmn2_1", "property": "relaxed structure and formation energy", "method": {"name": "r²SCAN", "program": "dft", "known_error": "On oxides and halides in our tests, it missed measured formation enthalpies by 0.07 eV per atom and volumes by 1% on average. Its competing phases and elements may have used any of our builds. Put on one zero, their energies agreed within 0.13 meV per atom in nine of ten, but about one magnetic run in fifty ended in another state."}, "notes": ["The hull is built from a list of measured and predicted phases of these elements, in the same method. Most of those were relaxed by a learned potential and then loosely by DFT, which in a few left the potential's cell as it was.", "In our tests the cohesive energies of 22 transition metals missed by 0.4 eV per atom on average, and a compound carries its elements' errors in proportion.", "The density takes Tc's mass number as 98.", "A label such as K1 counts that element's sites, in the structure's order.", "The formation energy is relative to bcc K, hcp Tc and O₂ molecules.", "Technetium has no stable isotope, so this crystal is radioactive.", "The gap in r²SCAN is typically 20 to 30% too narrow, by our tests."], "values": {"formation_energy_eV_per_atom": -1.707, "energy_above_hull_meV_per_atom": 13, "cohesive_energy_eV_per_atom": 4.23, "band_gap_eV": 1.21, "gap_is_direct": false, "least_direct_gap_eV": 1.3, "density_g_per_cm3": 3.01, "volume_Å3_per_atom": 19.25, "magnetic_order": "none", "dimensions_of_bonding": 3, "is_polar": true, "nearest_neighbours_Å": {"Tc–O": 1.8, "K–O": 2.58}, "neighbours": {"K1": "5 O at 2.66 to 3.07 Å", "K2": "7 O (4 at 2.58 to 2.72 and 3 at 3.17 to 3.52 Å), 1 K at 3.50 Å and 1 Tc at 3.51 Å", "Tc": "4 O (1 at 1.80 and 3 at 1.81 Å) [TcO₄, with angles of 95, 97, 140 and 144°]", "O1": "1 Tc at 1.80 Å and 4 K (2 at 2.58, 1 at 2.80 and 1 at 3.07 Å)", "O2": "1 Tc at 1.81 Å and 5 K (1 at 2.66, 2 at 2.67 and 2 at 3.17 Å)", "O3": "1 Tc at 1.81 Å and 5 K (3 at 2.63 to 2.72 and 2 at 3.17 to 3.52 Å)"}, "lowest_mixture_of_other_formulas": [{"formula": "K4TcO5", "space_group": "I4", "share_of_atoms": 0.5, "formation_energy_eV_per_atom": -1.722, "structure_is_from": "Alexandria"}, {"formula": "K5Tc2O6", "space_group": "C2/c", "share_of_atoms": 0.325, "formation_energy_eV_per_atom": -1.645, "structure_is_by_analogy": true}, {"formula": "K2TcO4", "space_group": "C2/m", "share_of_atoms": 0.175, "formation_energy_eV_per_atom": -1.853, "structure_is_by_analogy": true}], "energy_above_that_mixture_meV_per_atom": 13}, "structure": {"cell": {"a": 8.824, "b": 6.158, "c": 5.668}, "sites": [["K", "2a", 0, 0.1989, 0], ["K", "4b", 0.2446, 0.309, 0.4721], ["Tc", "2a", 0, 0.7879, 0.4357], ["O", "2a", 0, 0.0781, 0.4754], ["O", "2a", 0, 0.59, 0.2], ["O", "4b", 0.1955, 0.7428, 0.5205]], "relaxed_in": "r²SCAN", "before_relaxation": {"source": "a calculated one from the Alexandria database", "space_group": "Pmn2_1", "cell": {"a": 8.921, "b": 6.273, "c": 5.821}, "sites": [["K", "2a", 0, 0.2002, 0], ["K", "4b", 0.2453, 0.3078, 0.4637], ["Tc", "2a", 0, 0.7876, 0.4284], ["O", "2a", 0, 0.0765, 0.4718], ["O", "2a", 0, 0.5973, 0.1887], ["O", "4b", 0.1945, 0.738, 0.5163]]}}, "notes_on_the_results": {"notes": ["DFT reaches this structure both by itself and after a learned potential has taken the relaxation's first steps. No distortion of lower symmetry was looked for, except any that an order of spins or orbitals brings, so the crystal may be unstable against one.", "Another structure of this formula, one built by analogy with a form of K₃MnO₄, in space group I-42m, lies 6 meV per atom below the crystal. That structure has a formation energy of −1.713 eV per atom and 18.6 Å³ per atom, and is listed with 8 atoms in its primitive cell. On its own mesh of k-points, that structure's gap is 1.1 eV in r²SCAN.", "No moments survive from a start with parallel spins.", "The band gap is indirect, from Γ to a point near k = (0.01, 0.5, 0.31). The least direct gap lies at the zone-boundary point k = (0, 0.5, 0). Here k is in the reciprocal axes of the conventional cell."]}, "run_times": {"relaxation_and_ground_state": ["The learned potential PET-MAD, first guess at the structure, which DFT may not use (16 atoms): 15 s on 4 vCPUs (AMD EPYC).", "r²SCAN single point, 3 runs (16 atoms): from 20 s (36 k-points, spin-polarised) to 27 s (120 k-points) on 4 vCPUs, summing to 73 s.", "r²SCAN relaxation, 2 runs (16 atoms): 16 s (24 k-points, 6 steps) and 24 s (36 k-points, 7 steps) on 4 vCPUs (AMD EPYC).", "r²SCAN single point with band energies (16 atoms, 36 k-points, bands at 73 k-points): 12 s on 16 vCPUs (AMD EPYC).", "r²SCAN single point with band energies, 2 runs (16 atoms, 36 k-points): 17 s (bands at 10 k-points) and 21 s (bands at 25 k-points) on 4 vCPUs (AMD EPYC).", "Together these used 14 vCPU-minutes."]}}